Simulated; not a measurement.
{"formula": "Pb4I3Br5", "space_group": "P3m1", "property": "Bader charges", "method": {"name": "r²SCAN+rVV10, with Bader's analysis of the density", "program": "our DFT code", "known_error": "In our tests on over 100 crystals, our DFT code's and VASP's mean charges of an element differed by 0.01 e in the median, and by about 0.3 e at most, in perchlorates, where our DFT code's match a calculation with all the electrons."}, "notes": ["Sites are numbered by element in the order of the structure's list, and are given only where an element's atoms differ by 0.05 e or more.", "A Bader charge is not an oxidation state: in a salt it's usually smaller, and in an alloy it also counts how the atoms share the space.", "Our own script averages the atoms' charges, and gives any maximum of the density on a bond between two like atoms of a non-metal or metalloid to those atoms.", "The values leave out spin–orbit coupling.", "The remaining notes are on the crystal's structure and ground state.", "Without spin–orbit coupling, the gap in r²SCAN+rVV10 of a halide of Tl or Pb is typically about 10% too narrow.", "With spin–orbit coupling a gap in r²SCAN+rVV10 is usually too narrow, so it needn't be nearer the real one than the gap without."], "structure": {"cell": {"a": 4.474, "c": 26.113}, "sites": [["Pb", "1a", 0, 0, 0], ["Pb", "1a", 0, 0, 0.2559], ["Pb", "1b", "1/3", "2/3", 0.4897], ["Pb", "1b", "1/3", "2/3", 0.745], ["I", "1a", 0, 0, 0.5637], ["I", "1a", 0, 0, 0.8189], ["I", "1b", "1/3", "2/3", 0.074], ["Br", "1b", "1/3", "2/3", 0.3177], ["Br", "1c", "2/3", "1/3", 0.1933], ["Br", "1c", "2/3", "1/3", 0.4278], ["Br", "1c", "2/3", "1/3", 0.6828], ["Br", "1c", "2/3", "1/3", 0.938]], "relaxed_in": "r²SCAN+rVV10", "starting_structure": "a calculated one from the Open Quantum Materials Database"}, "values": {"mean_charges_e": {"Pb": 1.12, "I": -0.49, "Br": -0.6}, "charges_of_unlike_sites_e": {"Pb1": 1.09, "Pb2": 1.2, "Pb3": 1.09, "Pb4": 1.09}, "mean_basin_volumes_Å3": {"Pb": 26.0, "I": 48.6, "Br": 39.7}}, "ground_state": {"method": "r²SCAN+rVV10", "program": "our DFT code", "energy_above_hull_meV_per_atom": 28, "magnetic_order": "none"}, "run_times": {"this_property": ["Our DFT code, r²SCAN+rVV10 single point with Bader charges (12 atoms, 144 k-points): 68 s on 4 vCPUs (Intel Xeon)."]}}